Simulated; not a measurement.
{"formula": "Ti4C2P", "space_group": "Cmcm", "property": "electric field gradients and quadrupole couplings", "method": {"name": "r²SCAN", "program": "dft", "known_error": "In our tests on 74 crystals, 83 quadrupole couplings of various elements lay typically 10% from the measured ones, and within 25% four times in five, though small ones can be far off."}, "notes": ["The gradients are for atoms at rest. Vzz is the tensor's principal value of largest size. A coupling is the size of eQVzz/h, for the isotope's tabulated quadrupole moment Q (Stone, IAEA, INDC(NDS)-0833, 2021). A site's number counts its element's sites in the structure's order."], "caution": "Some of these results are doubtful; see the notes after them.", "values": {"sites": {"Ti1": {"Vzz_1e21_V_per_m2": 9.17, "asymmetry": 0.06, "Vzz_axis": "at 86° to its shortest bond (to C)", "isotope": "49Ti", "quadrupole_coupling_size_MHz": 54.8, "highest_NQR_line_MHz": 11.7}, "Ti2": {"Vzz_1e21_V_per_m2": -5.06, "asymmetry": 0.85, "Vzz_axis": "along c", "isotope": "49Ti", "quadrupole_coupling_size_MHz": 30.2, "highest_NQR_line_MHz": 5.97}, "Ti3": {"Vzz_1e21_V_per_m2": -2.9, "asymmetry": 0.51, "Vzz_axis": "towards a neighbouring C", "isotope": "49Ti", "quadrupole_coupling_size_MHz": 17.3, "highest_NQR_line_MHz": 3.6}, "C": {"Vzz_1e21_V_per_m2": -0.69, "asymmetry": 0.47}, "P": {"Vzz_1e21_V_per_m2": -2.65, "asymmetry": 0.91}}}, "structure": {"cell": {"a": 3.187, "b": 10.205, "c": 10.671}, "sites": [["Ti", "4a", 0, 0, 0], ["Ti", "4c", 0, 0.4299, 0.25], ["Ti", "8f", 0, 0.2647, 0.6089], ["C", "8f", 0, 0.3646, 0.0624], ["P", "4c", 0, 0.1081, 0.25]], "relaxed_in": "r²SCAN", "starting_structure": "a calculated one from the Alexandria database"}, "ground_state": {"method": "r²SCAN", "program": "dft", "energy_above_hull_meV_per_atom": 29, "magnetic_order": "none"}, "notes_on_the_results": {"notes": ["At C and P, a coarser mesh of k-points may change the gradient by up to a quarter, or by 0.04 × 10²¹ V/m² where it is small.", "Where the asymmetry is near 1, Vzz's sign and axis say little."]}, "run_times": {"this_property": ["r²SCAN single point with electric field gradients, 2 runs (14 atoms): 17 s (1,200 k-points) and 17 s (576 k-points) on 16 vCPUs."]}}